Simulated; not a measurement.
{"formula": "Sm3AgSiS7", "space_group": "P6_3", "property": "band gap under pressure", "method": {"name": "r²SCAN, from cells of slightly less and more volume with the shape and atoms relaxed, at 0 K", "program": "our DFT code", "known_error": "In our tests of r²SCAN on nine mostly stiff crystals without moments, the gap's dE/d ln V was on average 1.0 eV from the measured one and its dE/dP 7 meV per GPa, though a soft crystal's error per GPa can be many times that; none of those tests used our PAW files with 4f in the core."}, "notes": ["With 4f held in the core, the band edges are those of the other electrons, and the real crystal may have a 4f level between them.", "The remaining notes are on the crystal's structure and ground state.", "Sm is calculated as trivalent, with its 4f electrons held in the core, so their moment and levels are left out. Its PAW file is pslibrary's, regenerated with an added f projector that was set by agreement with VASP.", "Sm's empty 4f level may really lie below the conduction band, and narrow the gap.", "r²SCAN puts Cu's and Ag's filled d levels too high, so such a compound's gap is typically 0.6 to 1.1 eV too narrow, and can close."], "caution": "Some of these results are doubtful; see the notes after them.", "values": {"gap_slope_with_pressure_meV_per_GPa": -22.5, "gap_slope_with_log_volume_eV": 1.65, "least_direct_gap_slope_with_log_volume_eV": 0.91, "hydrostatic_bulk_modulus_GPa": 73.4}, "structure": {"cell": {"a": 10.209, "c": 5.711}, "sites": [["Ag", "2a", 0, 0, 0], ["Sm", "6c", 0.1243, 0.36, 0.4537], ["Si", "2b", "1/3", "2/3", 0.8632], ["S", "2b", "1/3", "2/3", 0.231], ["S", "6c", 0.093, 0.2697, 0.9703], ["S", "6c", 0.1139, 0.5898, 0.7167]], "relaxed_in": "r²SCAN", "starting_structure": "a calculated one from the Materials Project"}, "ground_state": {"method": "r²SCAN", "program": "our DFT code", "energy_above_hull_meV_per_atom": 0, "band_gap_eV": 2.07, "magnetic_order_without_4f_moments": "none"}, "notes_on_the_results": {"notes": ["With 2% less and more volume (steps of 0.02 in ln V), and the shape and atoms relaxed, the pressure changes by +1.53 and −1.40 GPa, which is a bulk modulus of 73.4 GPa. Each 1% of volume changes a by 0.36% and c by 0.28%.", "The r²SCAN gap changes by −34 meV when squeezed and by +32 meV when stretched, so dE/d ln V is 1.65 eV and dE/dP is −22.5 meV per GPa.", "The least direct gap changes by −18 meV when squeezed and by +18 meV when stretched, so its dE/d ln V is 0.91 eV and its dE/dP is −12.3 meV per GPa.", "A slope of under 1 eV in the volume is within the method's error, so even its sign is unsure."]}, "run_times": {"this_property": ["Our DFT code, r²SCAN relaxation in a fixed cell, 7 runs (24 atoms, 112 k-points): from 24 s (4 steps) to 88 s (5 steps) on 16 vCPUs (AMD EPYC), summing to 4.7 min.", "Our DFT code, r²SCAN single point with band energies, 3 runs (24 atoms, 36 k-points, bands at 35 k-points): 18 to 24 s each on 16 vCPUs (AMD EPYC), summing to 62 s.", "Together these used 91 vCPU-minutes."]}}